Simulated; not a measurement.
{"formula": "La2CrNi3As4", "space_group": "P-4m2", "property": "relaxed structure and formation energy", "method": {"name": "r²SCAN", "program": "dft", "known_error": "On magnetic metals in our tests, it missed measured formation enthalpies by 0.08 eV per atom and volumes by 2% on average. Its competing phases and elements may have used any of our builds. Put on one zero, their energies agreed within 0.13 meV per atom in nine of ten, but about one magnetic run in fifty ended in another state."}, "notes": ["A learned potential took the relaxation's first steps, and DFT finished it. No distortion of lower symmetry was looked for, except any that an order of spins or orbitals brings, so the crystal may be unstable against one.", "In our tests the cohesive energies of 22 transition metals missed by 0.4 eV per atom on average, and a compound carries its elements' errors in proportion.", "The states at the Fermi level are averaged over about 0.1 eV.", "A label such as Ni1 counts that element's sites, in the structure's order.", "Our list of phases has no other structure of this formula, so none was compared.", "r²SCAN puts the magnetic metals Cr, Fe and Co too low in energy beside many of their compounds, so one that has been made can seem unstable, most of all where that element is among its competing phases. In our tests, the formation energies of CoSb, Co₂P, Zr₂Co, HfCo₂, FeGe, FeSi and Cr₃Si lay about 0.1 to 0.2 eV per atom above measured ones, but those of Pt's alloys with Cr or Fe (CrPt₃, FePt, FePt₃ and Fe₃Pt) lay about as far below.", "r²SCAN can give a metal moments that are too large, or that the real one lacks, and can choose the wrong order."], "structure": {"cell": {"a": 4.279, "c": 9.686}, "sites": [["La", "2g", 0, 0.5, 0.2582], ["Cr", "1a", 0, 0, 0], ["Ni", "1b", 0.5, 0.5, 0], ["Ni", "2g", 0, 0.5, 0.6092], ["As", "1c", 0.5, 0.5, 0.5], ["As", "1d", 0, 0, 0.5], ["As", "2g", 0, 0.5, 0.8616]], "relaxed_in": "r²SCAN", "before_relaxation": {"source": "a calculated one from the Alexandria database", "space_group": "P-4m2", "cell": {"a": 4.274, "c": 9.771}, "sites": [["La", "2g", 0, 0.5, 0.2578], ["Cr", "1a", 0, 0, 0], ["Ni", "1b", 0.5, 0.5, 0], ["Ni", "2g", 0, 0.5, 0.613], ["As", "1c", 0.5, 0.5, 0.5], ["As", "1d", 0, 0, 0.5], ["As", "2g", 0, 0.5, 0.8631]]}}, "values": {"formation_energy_eV_per_atom": -0.883, "energy_above_hull_meV_per_atom": 54, "cohesive_energy_eV_per_atom": 4.56, "band_gap_eV": 0.0, "states_at_fermi_level_per_eV_per_atom": 0.41, "unenhanced_sommerfeld_coefficient_mJ_per_K2_per_mol_of_atoms": 0.97, "density_g_per_cm3": 7.54, "volume_Å3_per_atom": 17.74, "magnetic_order": "ferromagnetic", "kind_of_order_is_decided_in_this_method": true, "net_moment_μB_per_formula_unit": 3.68, "dimensions_of_bonding": 3, "is_polar": false, "nearest_neighbours_Å": {"Ni–As": 2.39, "Cr–As": 2.53, "La–As": 3.17}, "neighbours": {"La": "8 As (4 at 3.17 and 4 at 3.24 Å), 7 Ni (6 at 3.29 and 1 at 3.40 Å) and 2 Cr at 3.29 Å [1 more As at 3.84 Å]", "Cr": "4 As at 2.53 Å, 4 Ni at 3.03 Å and 4 La at 3.29 Å [CrAs₄ tetrahedron, angles 106 to 116°]", "Ni1": "4 As at 2.53 Å, 4 Cr at 3.03 Å and 4 La at 3.29 Å [NiAs₄ tetrahedron, angles 106 to 116°]", "Ni2": "5 As (4 at 2.39 and 1 at 2.44 Å) and 5 La (4 at 3.29 and 1 at 3.40 Å) [distorted NiAs₅ square pyramid]", "As1 and As2": "4 Ni at 2.39 Å and 4 La at 3.17 Å", "As3": "3 Ni (1 at 2.44 and 2 at 2.53 Å), 2 Cr at 2.53 Å and 4 La at 3.24 Å"}, "shortest_distances_of_other_pairs_Å": {"Ni–Ni": 3.69}, "lowest_mixture_of_other_formulas": [{"formula": "LaNi2As2", "space_group": "Pnma", "share_of_atoms": 0.5, "formation_energy_eV_per_atom": -0.936, "structure_is_from": "our own calculations"}, {"formula": "CrNiAs", "space_group": "Pnma", "share_of_atoms": 0.3, "formation_energy_eV_per_atom": -0.338, "structure_is_by_analogy": true}, {"formula": "LaAs", "space_group": "Fm-3m", "share_of_atoms": 0.2, "formation_energy_eV_per_atom": -1.838, "structure_is_from": "the Materials Project"}], "energy_above_that_mixture_meV_per_atom": 54}, "notes_on_the_results": {"notes": ["The hull is built from a list of measured and predicted phases of these elements, in the same method. Most of those were relaxed by a learned potential and then loosely by DFT, which in a few left the potential's cell as it was. Where a further search of such a phase's structure and magnetic order ended lower and lowers the hull, that result counts.", "Through its 8 As, La shares faces with 4 La and 5 Ni, edges with 4 La, 2 Cr and 2 Ni, and corners with 4 La, 4 Cr and 8 Ni. Through its 4 As, Cr shares edges with 4 La and 4 Ni, and corners with 8 La, 4 Cr (Cr–As–Cr 116°) and 4 Ni. Through its 4 As, Ni1 shares edges with 4 La and 4 Cr, and corners with 8 La and 8 Ni (Ni–As–Ni 116 to 122°). Through its 5 As, Ni2 shares faces with 5 La, edges with 4 Ni, and corners with 4 La, 2 Cr and 6 Ni (Ni–As–Ni 122 to 127°).", "The formation energy is relative to double hcp La, antiferromagnetic bcc Cr, ferromagnetic fcc Ni and black As (not its usual form).", "The CrNiAs in the mixture lies 2 meV per atom below a measured form, which is in space group P-62m (COD 1008978)."]}, "run_times": {"relaxation_and_ground_state": ["The learned potential PET-OMat, first guess at the structure, which DFT may not use (10 atoms): 13 s on 4 vCPUs (AMD EPYC).", "r²SCAN single point, 7 runs (spin-polarised): from 18 s (10 atoms, 64 k-points) to 55 s (10 atoms, 486 k-points) on 4 vCPUs (AMD EPYC), summing to 3.7 min.", "r²SCAN single point, 7 runs (spin-polarised): from 18 s (10 atoms, 512 k-points) to 56 s (40 atoms, 48 k-points, light settings) on 16 vCPUs (AMD EPYC), summing to 3.6 min.", "r²SCAN relaxation (10 atoms, 216 k-points, spin-polarised, 6 steps): 11 s on 16 vCPUs (AMD EPYC).", "r²SCAN single point with band energies (10 atoms, 512 k-points, bands at 126 k-points, spin-polarised): 32 s on 16 vCPUs (AMD EPYC).", "Together these used 85 vCPU-minutes."]}}